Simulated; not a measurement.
{"formula": "Ba2Ti6O11N2", "space_group": "Cm", "property": "electronic permittivity and Born charges", "method": {"name": "HSE06 perturbation theory, with the ions held, on the structure from r²SCAN", "program": "dft", "known_error": "In our tests of HSE06 on 19 crystals without moments, the electronic permittivity was typically 2% from the measured one, and at worst 35% too low."}, "notes": ["The indices and the reflectance, at normal incidence, hold well below the gap and above the vibrations, and the polarisability is by Clausius and Mossotti's relation. A single permittivity is a mean over directions, and the single index and the reflectance follow from the mean electronic permittivity. The principal indices are listed lowest first, and the birefringence is their spread.", "Tensors have x along a and y in the plane of a and b, and a Born tensor is that of the atom at its site's listed position, with a row for each direction of the field. An element's sites are numbered in the structure's order.", "The structure's stability wasn't tested in HSE06.", "The remaining notes are on the crystal's structure and ground state.", "The gap in r²SCAN is typically 20 to 30% too narrow, by our tests."], "caution": "Some of these results are doubtful; see the notes after them.", "values": {"electronic_permittivity": 5.22, "refractive_index": 2.29, "principal_refractive_indices": [2.133, 2.284, 2.428], "birefringence": 0.295, "reflectance_below_the_gap": 0.153, "electronic_polarisability_Å3_per_formula_unit": 37.7, "electronic_permittivity_tensor": [[4.57, 0, 0.11], [0, 5.89, 0], [0.11, 0, 5.2]], "born_charges_e": [{"site": "Ba1", "mean": 2.99, "tensor": [[3.61, 0, -0.03], [0, 2.95, 0], [-0.02, 0, 2.41]]}, {"site": "Ba2", "mean": 2.96, "tensor": [[3.56, 0, 0.11], [0, 2.92, 0], [0.05, 0, 2.42]]}, {"site": "Ti1", "mean": 4.95, "tensor": [[4.31, 0, -0.57], [0, 6.45, 0], [0.03, 0, 4.08]]}, {"site": "Ti2", "mean": 4.75, "tensor": [[3.11, 0, 0.55], [0, 4.67, 0], [0.73, 0, 6.46]]}, {"site": "Ti3", "mean": 5.83, "tensor": [[5.77, 0, 0.05], [0, 5.72, 0], [-0.18, 0, 6.0]]}, {"site": "Ti4", "mean": 6.18, "tensor": [[4.44, 0, 0.58], [0, 8.55, 0], [0.36, 0, 5.56]]}, {"site": "Ti5", "mean": 5.07, "tensor": [[3.11, 0, 0.44], [0, 5.02, 0], [-0.41, 0, 7.09]]}, {"site": "Ti6", "mean": 5.21, "tensor": [[4.48, 0, -0.49], [0, 5.18, 0], [0.12, 0, 5.96]]}, {"site": "O1", "mean": -2.64, "tensor": [[-1.34, 0, -0.15], [0, -4.25, 0], [-0.17, 0, -2.32]]}, {"site": "O2", "mean": -2.77, "tensor": [[-1.86, 0, -0.24], [0, -4.29, 0], [-0.2, 0, -2.16]]}, {"site": "O3", "mean": -2.94, "tensor": [[-3.46, 0, 2.44], [0, -1.6, 0], [1.78, 0, -3.76]]}, {"site": "O4", "mean": -2.53, "tensor": [[-2.03, 0, 0.47], [0, -1.57, 0], [0.72, 0, -3.99]]}, {"site": "O5", "mean": -2.72, "tensor": [[-2.6, 0, -0.91], [0, -1.66, 0], [-1.11, 0, -3.91]]}, {"site": "O6", "mean": -3.17, "tensor": [[-5.32, 0, -1.78], [0, -1.7, 0], [-1.51, 0, -2.48]]}, {"site": "O7", "mean": -2.49, "tensor": [[-2.89, 0, -0.77], [0, -1.67, 0], [-0.66, 0, -2.92]]}, {"site": "O8", "mean": -2.82, "tensor": [[-2.03, 0, 0.19], [0, -1.48, 0], [-0.08, 0, -4.94]]}, {"site": "O9", "mean": -2.9, "tensor": [[-2.78, 0, 1.44], [0, -1.69, 0], [2.18, 0, -4.23]]}, {"site": "O10", "mean": -2.63, "tensor": [[-1.64, 0, 0.03], [0, -3.93, 0], [-0.11, 0, -2.34]]}, {"site": "O11", "mean": -2.86, "tensor": [[-2.07, 0, -0.59], [0, -4.69, 0], [-0.71, 0, -1.83]]}, {"site": "N1", "mean": -3.91, "tensor": [[-2.36, 0, -0.7], [0, -7.23, 0], [-0.87, 0, -2.14]]}, {"site": "N2", "mean": -3.56, "tensor": [[-2.02, 0, -0.08], [0, -5.71, 0], [0.05, 0, -2.96]]}]}, "structure": {"cell": {"a": 15.221, "b": 3.918, "c": 9.153, "beta": 98.54}, "sites": [["Ba", "2a", 0, 0, 0], ["Ba", "2a", 0.1007, 0, 0.5428], ["Ti", "2a", 0.3035, 0, 0.9874], ["Ti", "2a", 0.3852, 0, 0.3248], ["Ti", "2a", 0.4328, 0, 0.6761], ["Ti", "2a", 0.6764, 0, 0.8675], ["Ti", "2a", 0.7252, 0, 0.1939], ["Ti", "2a", 0.7892, 0, 0.532], ["O", "2a", 0.2544, 0, 0.1976], ["O", "2a", 0.3127, 0, 0.5251], ["O", "2a", 0.3874, 0, 0.8526], ["O", "2a", 0.427, 0, 0.1545], ["O", "2a", 0.4799, 0, 0.4708], ["O", "2a", 0.5491, 0, 0.7625], ["O", "2a", 0.6231, 0, 0.0645], ["O", "2a", 0.687, 0, 0.3836], ["O", "2a", 0.7191, 0, 0.6717], ["O", "2a", 0.8534, 0, 0.3375], ["O", "2a", 0.9146, 0, 0.6504], ["N", "2a", 0.19, 0, 0.8693], ["N", "2a", 0.79, 0, 0.0114]], "relaxed_in": "r²SCAN", "starting_structure": "a calculated one from the Materials Project"}, "ground_state": {"method": "r²SCAN", "program": "dft", "energy_above_hull_meV_per_atom": 17, "magnetic_order": "none"}, "notes_on_the_results": {"notes": ["Those differ slightly, which adds to the error of any difference between the runs, and can by itself fail a check.", "The field's k-mesh was a little too coarse. So HSE06's response is corrected by two thirds of the change that r²SCAN shows from that mesh to a converged one, since HSE06's electronic permittivity changed by about that share in our tests. Uncorrected, the mean electronic permittivity is 5.17."]}, "run_times": {"this_property": ["HSE06 single point (21 atoms, 25 k-points): 46 s on 16 vCPUs (Intel Xeon).", "HSE06 DFPT permittivity and Born charges with their ground state (21 atoms, 25 k-points): 23 min on 16 vCPUs (Intel Xeon).", "r²SCAN DFPT permittivity and Born charges with their ground state (21 atoms, 25 k-points): 2.0 min on 16 vCPUs (Intel Xeon).", "r²SCAN DFPT permittivity and Born charges with their ground state (21 atoms, 60 k-points, further k-points of its own for the field's response): 71 s on 16 vCPUs (Intel Xeon).", "Together these used 7.2 vCPU-hours."]}}